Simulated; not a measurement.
{"fragment": "Al(CH3)2ClI", "formula": "AlC2H6ClI", "face": "θ-CuAl₂(101)", "about": "Part of a network of reactions for the thermal atomic layer deposition of CuAl2 on itself. The slab was cut from the crystal at rev-vdW-DF2's lattice (a = 6.044, c = 4.870 Å), and is 6.3 Å thick, with its lowest 42% of atoms held and Al and Cu outermost. In rev-vdW-DF2 its surface energy is 20% above that of the lowest face that was tried, (001), at chemical potentials midway between those of the film's equilibria with its two neighbouring solids. In rev-vdW-DF2's tests of this slab with Cl, CO and an adatom, a finer k-mesh than the energies' moved an energy of adsorption by up to 0.03 eV (2.5%), a wider cell (where the site was the same) by 0.01 eV (1.1%), and more held layers by 0.11 eV (10.4%), where the percentages are of those energies' mean size. By rev-vdW-DF2's static energies this ending would take up more Al even at the film's Al-poor limit, so a lone fragment here binds to a face that would probably be partly covered. The film is taken to be this form of the crystal, though it may grow in another, or be amorphous.", "method": "Plane-wave PAW DFT. rev-vdW-DF2 made the structures and vibrations, from starts that learned potentials proposed, and r²SCAN+rVV10, optB88-vdW and RPBE are single points on those structures. optB88-vdW is close kin to rev-vdW-DF2, so their agreement shows little, and RPBE has no dispersion, so it binds large fragments too weakly. A star marks what is adsorbed. Each fragment is alone in its cell on a clean face, where a film that grows is crowded and rough. Energies are electronic, with no zero-point energy unless they say so. The slab is Al48Cu24, with its lowest 30 atoms held, in a cell of 1.41 nm² by 25 Å, with a dipole correction. Its k-mesh is 2×2 shifted for structures and 3×3 shifted for energies, which are extrapolated from a Gaussian smearing of 0.2 eV. Each energy had a search for lower electronic states. rev-vdW-DF2's also tested for a magnet, and the other methods have spin only where it found one. Free molecules and solids were relaxed in rev-vdW-DF2 too, in cells and meshes of their own, and each method has one cutoff for them and the slab. Atoms count as bonded within 1.22 times the sum of their covalent radii plus 0.1 Å, and hollows of different stacking aren't told apart. Wavenumbers are with the slab held still, so by the reduced mass the stretch of a bond to one of its atoms is too low, by up to about half where that atom is much the lighter.", "search": "The learned potential PET-MAD relaxed 112 starts, which were made by docking it at random sites. It then tried 96 changes to the lowest. Another learned potential relaxed 144 more starts. DFT relaxed 5 of the proposed structures.", "known_errors": ["Against 9 binding energies of H, O and small molecules on Ru, Rh and Ir, derived from measurements, the mean absolute error was 0.33 eV (29% of the mean size) in rev-vdW-DF2, 0.49 (43%) in r²SCAN+rVV10, 0.33 (29%) in optB88-vdW and 0.29 (25%) in RPBE. In rev-vdW-DF2, all of them were too strong. RPBE's error is mostly that of NH₃ and two alkanes, which it binds too weakly or not at all. In rev-vdW-DF2, 7 differences between them of over 0.2 eV (0.61 on average) were 25% off, and 100% had the right sign. So rev-vdW-DF2 missed our pass mark (0.2 eV and 25%, with differences under 50% off and 85% right in sign). Trends between faces are barely tested. No measured case had a halogen, a precursor or a large ligand, or was on Mo or a compound.", "In all 26 whole reactions that were checked against tabulated enthalpies (of metal halides, carbonyls and RuO₄), all four methods put the way from the gaseous precursor to the film too far uphill, by a mean 1.6 to 1.9 eV a molecule (47% to 57% of the mean size). Their spread doesn't show this error, and how it's shared among the steps is unknown.", "A random 75 early fragments were searched again, about three times as hard and from another seed. In rev-vdW-DF2 that found a state over 0.1 eV lower (3% of a mean formation energy) in 6 of them, by at most 0.8 eV. The larger ones among them had had about 50 to 65 starts on PET-MAD, where later ones have 112."], "first_starts_that_became_something_else_on_PET-MAD": {"Al(CH3)2Cl* + I*": 30, "Al(CH3)2* + Cl* + I*": 8, "Al(CH3)2I* + Cl*": 7, "Al(CH3)ClI* + CH3*": 5, "others": 5}, "formation_energy_eV": {"reaction": "Al(solid) + 2 CH4(g) + HCl(g) + HI(g) → Al(CH3)2ClI* + 2 H2(g)", "rev-vdW-DF2": -2.35, "r²SCAN+rVV10": -2.55, "optB88-vdW": -2.7, "RPBE": -1.19, "range": "1.51 eV, 69% of their mean size (0.35 eV without RPBE)", "signs": "agree"}, "in_rev-vdW-DF2": {"bonded": "Cl to 1 Al; I to 1 Al and 1 Cu", "bonds_to_the_slab_Å": {"Cl10–Al(s)": [2.45], "I11–Al(s)": [2.8], "I11–Cu(s)": [2.95]}, "own_bonds_Å": {"Al1–C2": 1.95, "Al1–C6": 1.95, "Al1–Cl10": 2.3, "Al1–I11": 2.79}, "bader_charge_e": -0.76, "bader_charges_e": {"Al1": 2.23, "C2": -0.74, "C6": -0.72, "Cl10": -0.88, "I11": -0.66}, "work_function_eV": {"clean": 4.6, "with_it": 4.37}, "d_band_centre_of_the_bonded_atoms_when_clean_eV": -3.3, "largest_move_of_a_slab_atom_Å": 0.2, "wavenumbers_cm-1": "27 30 40 59 72 81 90 96 117 124 130 162 177 204 297 560 594 622 677 701 708 1183 1187 1387 1395 1402 1405 2920 2930 2992 2998 3003 3017", "poses_and_their_eV_above_it_on_the_structures_mesh": [["Cl to 1 Al; I to 1 Al and 1 Cu", 0.0], ["Cl to 1 Al; I to 1 Al", 0.06], ["Cl to 1 Al; I to 1 Al", 0.14]], "structure_Å": "Al1 0.00 0.00 3.48; C2 -1.37 1.36 3.17; H3 -2.38 0.92 3.19; H4 -1.32 2.12 3.97; H5 -1.26 1.89 2.21; C6 0.64 -0.66 5.21; H7 1.02 0.16 5.83; H8 1.44 -1.41 5.10; H9 -0.19 -1.14 5.76; Cl10 -0.36 -1.89 2.22; I11 2.37 0.91 2.33; Al(s) -1.35 -1.85 -0.02; Cu(s) 2.98 -0.28 -0.30; Al(s) 1.54 1.98 -0.12"}, "run_times": ["a search for a fragment's poses with the learned potential PET-MAD (83 atoms): 718 s on 16 vCPUs (AMD EPYC).", "relaxations with a learned potential, and not DFT (83 atoms): 19 s on one shared H100.", "rev-vdW-DF2 relaxation of a slab, 6 runs (72 to 83 atoms): 53 to 392 s each on 16 vCPUs (AMD EPYC, Intel Xeon).", "rev-vdW-DF2 single point on a slab, with a search for lower electronic states, 4 runs (72 to 83 atoms): 18 to 414 s each on 16 vCPUs (AMD EPYC, Intel Xeon).", "r²SCAN+rVV10 single point on a slab, with a search for lower electronic states, 2 runs (72 to 83 atoms): 299 to 322 s each on 16 vCPUs (Intel Xeon).", "optB88-vdW single point on a slab, with a search for lower electronic states, 2 runs (72 to 83 atoms): 32 to 48 s each on 16 vCPUs (AMD EPYC, Intel Xeon).", "RPBE single point on a slab, with a search for lower electronic states, 2 runs (72 to 83 atoms): 27 to 33 s each on 16 vCPUs (AMD EPYC).", "rev-vdW-DF2 force constants of an adsorbate by finite differences in the DFT code, 2 runs (83 atoms): 434 s each on 16 vCPUs (AMD EPYC)."]}